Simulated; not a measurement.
{"formula": "SrZrO3", "space_group": "I4/mcm", "property": "large polarons", "method": {"name": "r²SCAN, by Fröhlich's model and Feynman's solution of it, from the band masses, the Born charges and the vibrations at Γ", "program": "dft", "known_error": "In our tests on six simple semiconductors and halides, the electrons' coupling lay within 20% of the value that follows from measurements in five (listed by Devreese, arXiv:cond-mat/0004497) and was half of it in CuCl (whose measured phonon we took from memory), and holes, edges of d or f bands and compounds of Pb, Bi or Po weren't tested."}, "notes": ["Masses are in electron masses, at the polar phonons' energy from each band edge, and α is the Fröhlich coupling. The model leaves out short-range forces, which can trap a carrier whatever its α.", "Here k is in the reciprocal vectors of the cell that is given.", "The remaining notes are on the crystal's structure and ground state.", "A real form can lie above another if it is made at high pressure or temperature. DFT can also misrank two forms, as r²SCAN puts rutile above anatase, and hcp Co above bcc.", "The gap in r²SCAN is typically 20 to 30% too narrow, by our tests."], "caution": "Some of these results are doubtful; see the notes after them.", "structure": {"cell": {"a": 5.771, "c": 8.358}, "sites": [["Sr", "4b", 0, 0.5, 0.25], ["Zr", "4c", 0, 0, 0], ["O", "4a", 0, 0, 0.25], ["O", "8h", 0.192, 0.692, 0]], "relaxed_in": "r²SCAN", "starting_structure": "a calculated one from the Materials Project"}, "values": {"electron_frohlich_coupling": null, "electron_polaron_binding_meV": null, "electron_polaron_mass_m_e": null, "hole_frohlich_coupling": null, "hole_polaron_binding_meV": null, "hole_polaron_mass_m_e": null, "mean_longitudinal_polar_phonon_meV": null}, "ground_state": {"method": "r²SCAN", "program": "dft", "energy_above_hull_meV_per_atom": 10, "magnetic_order": "none"}, "notes_on_the_results": {"notes": ["A vibration at Γ is imaginary, at 84i cm⁻¹, so the crystal would distort. That vibration's kinetic energy is 87% O and 13% Sr.", "ε∞ is 4.25. What follows is for the undistorted crystal, and leaves out any vibration that stays imaginary with the long wave's own field. By the others, 1/ε∞ − 1/ε₀, as a mean over directions, is 0.213. The longitudinal polar modes that screen most lie between 49 and 91 meV. Of all this, only ε∞ counts as a value.", "Electrons, at Γ: the conductivity mass is 0.71, and α uses ⟨√m⟩² = 0.82, over 2 bands. Summed over the polar modes, α is 2.76, and with a mean phonon of 70 meV the length √(ħ/2mω) is 8.1 Å. The polaron is bound by 200 meV, and its mass is 1.3. With the band's anisotropy, the coupling is taken to add to the polaron's mass as α = 3.04 would in a round band. The bands' mixing, which is left out, would make the polaron heavier. By direction and band, the masses run from about 0.48 to 4.2 or more, so one mass stands for them only roughly. None of these numbers for the electrons counts as a value, since the crystal would distort.", "Holes, at the zone-boundary point k = (0.5, 0.5, 0): the conductivity mass is 2.6, and α uses ⟨√m⟩² = 3.0. Summed over the polar modes, α is 5.28, and with a mean phonon of 70 meV the length √(ħ/2mω) is 4.3 Å. The polaron is bound by 400 meV, and its mass is 27. With the band's anisotropy, the coupling is taken to add to the polaron's mass as α = 6.61 would in a round band. By direction and band, the masses run from about 1.5 to 12 or more, so one mass stands for them only roughly. The polaron's mass is unsure, since at so strong a coupling it rises steeply with any error in α, and the carrier may trap itself. Another valley, 0.08 eV further from the gap, is left out. None of these numbers for the holes counts as a value, since the crystal would distort.", "The remaining notes are on the crystal's structure and ground state.", "The crystal lies 10 meV per atom above another structure of this formula, a measured one (COD 1528398) in space group Pnma."]}, "run_times": {"this_property": ["r²SCAN DFPT Γ-point phonons, permittivity and Born charges with their ground state (10 atoms, 75 k-points, 144-point k-mesh for the field's response in a reduced basis): 2.2 min on 16 vCPUs (Intel Xeon).", "r²SCAN single point with band energies, 5 runs (10 atoms, 75 k-points): from 2 s (bands at 7 k-points) to 6 s (bands at 11 k-points) on 4 vCPUs, summing to 21 s.", "Together these used 37 vCPU-minutes."]}}